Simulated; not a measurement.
{"formula": "Ca2Ni12Cu5", "space_group": "R-3m", "property": "relaxed structure and formation energy", "method": {"name": "r²SCAN", "program": "dft", "known_error": "On magnetic metals in our tests, it missed measured formation enthalpies by 0.08 eV per atom and volumes by 2% on average. Its competing phases and elements may have used any of our builds. Put on one zero, their energies agreed within 0.13 meV per atom in nine of ten, but about one magnetic run in fifty ended in another state."}, "notes": ["A learned potential took the relaxation's first steps, and DFT finished it. No distortion of lower symmetry was looked for, except any that an order of spins or orbitals brings, so the crystal may be unstable against one.", "The hull is built from a list of measured and predicted phases of these elements, in the same method. Most of those were relaxed by a learned potential and then loosely by DFT, which in a few left the potential's cell as it was.", "In our tests the cohesive energies of 22 transition metals missed by 0.4 eV per atom on average, and a compound carries its elements' errors in proportion.", "The states at the Fermi level are averaged over about 0.1 eV.", "A label such as Ni1 counts that element's sites, in the structure's order.", "The formation energy is relative to fcc Ca, ferromagnetic fcc Ni and fcc Cu.", "Our list of phases has no other structure of this formula, so none was compared.", "r²SCAN can give a metal moments that are too large, or that the real one lacks, and can choose the wrong order."], "values": {"formation_energy_eV_per_atom": -0.006, "energy_above_hull_meV_per_atom": 59, "cohesive_energy_eV_per_atom": 4.19, "band_gap_eV": 0.0, "states_at_fermi_level_per_eV_per_atom": 1.14, "unenhanced_sommerfeld_coefficient_mJ_per_K2_per_mol_of_atoms": 2.68, "density_g_per_cm3": 7.64, "volume_Å3_per_atom": 12.61, "magnetic_order": "ferromagnetic", "kind_of_order_is_decided_in_this_method": true, "net_moment_μB_per_formula_unit": 5.8, "dimensions_of_bonding": 3, "is_polar": false, "nearest_neighbours_Å": {"Cu–Cu": 2.35, "Ni–Cu": 2.36, "Ni–Ni": 2.39, "Ca–Cu": 2.95}, "neighbours": {"Ca": "4 Cu (1 at 2.95 and 3 at 3.20 Å) and 15 Ni at 2.95 to 3.13 Å", "Ni1": "4 Cu (2 at 2.36 and 2 at 2.70 Å), 6 Ni (2 at 2.42, 2 at 2.48 and 2 at 2.55 Å) and 2 Ca at 2.96 Å [distorted icosahedron]", "Ni2": "6 Ni (2 at 2.39, 2 at 2.48 and 2 at 2.55 Å), 3 Cu (2 at 2.41 and 1 at 2.60 Å) and 3 Ca (1 at 2.95, 1 at 3.12 and 1 at 3.13 Å) [distorted icosahedron]", "Cu1": "4 Cu (1 at 2.35 and 3 at 2.54 Å), 9 Ni (3 at 2.60 and 6 at 2.70 Å) and 1 Ca at 2.95 Å", "Cu2": "8 Ni (4 at 2.36 and 4 at 2.41 Å), 2 Cu at 2.54 Å and 2 Ca at 3.20 Å [icosahedron]"}, "shortest_distances_of_other_pairs_Å": {"Ca–Ca": 3.77}, "lowest_mixture_of_other_formulas": [{"formula": "Ni", "share_of_atoms": 0.368}, {"formula": "CaNiCu4", "space_group": "P-6m2", "share_of_atoms": 0.316, "formation_energy_eV_per_atom": -0.116, "structure_is_by_analogy": true}, {"formula": "CaNi4Cu", "space_group": "P-6m2", "share_of_atoms": 0.316, "formation_energy_eV_per_atom": -0.09, "structure_is_by_analogy": true}], "energy_above_that_mixture_meV_per_atom": 59}, "structure": {"cell": {"a": 8.307, "c": 12.022}, "sites": [["Ca", "6c", 0, 0, 0.343], ["Ni", "18f", 0.2919, 0, 0], ["Ni", "18h", 0.1651, 0.8349, 0.489], ["Cu", "6c", 0, 0, 0.0979], ["Cu", "9d", 0.5, 0, 0.5]], "relaxed_in": "r²SCAN", "before_relaxation": {"source": "a calculated one from the Alexandria database", "space_group": "R-3m", "cell": {"a": 8.394, "c": 12.152}, "sites": [["Ca", "6c", 0, 0, 0.3431], ["Ni", "18f", 0.2923, 0, 0], ["Ni", "18h", 0.1651, 0.8349, 0.488], ["Cu", "6c", 0, 0, 0.0983], ["Cu", "9d", 0.5, 0, 0.5]]}}, "run_times": {"relaxation_and_ground_state": ["The learned potential PET-OMat, first guess at the structure, which DFT may not use (19 atoms): 7 s on 4 vCPUs (Intel Xeon).", "r²SCAN single point, 2 runs (19 atoms): 20 s (200 k-points, light settings) and 32 s (50 k-points, spin-polarised) on 4 vCPUs (Intel Xeon).", "r²SCAN single point, 7 runs (spin-polarised): from 15 s to 3.4 min (both of those: 19 atoms, 200 k-points, light settings) on 16 vCPUs (Intel Xeon), summing to 9.4 min.", "r²SCAN relaxation, 2 runs (spin-polarised): 33 s (19 atoms, 175 k-points, 5 steps) and 84 s (38 atoms, 108 k-points, 4 steps) on 16 vCPUs (Intel Xeon).", "r²SCAN single point, 5 runs (spin-polarised, light settings): from 56 s to 10 min (both of those: 19 atoms, 200 k-points) on 16 vCPUs (Intel Xeon), summing to 22 min.", "r²SCAN single point with band energies (19 atoms, 400 k-points, bands at 110 k-points, spin-polarised): 84 s on 16 vCPUs (Intel Xeon).", "Together these used 9.2 vCPU-hours."]}}